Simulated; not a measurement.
{"formula": "Gd0.875Bi0.125VO4", "space_group": "I4_1/amd", "property": "random alloy", "of": {"alloy": "Gd1-xBixVO4", "x": 0.125}, "method": {"name": "r²SCAN on a special quasirandom cell of 96 atoms, at 0 K and without the entropy of mixing; the gap is HSE06's without spin–orbit coupling, from that cell's highest filled level to its lowest empty one", "program": "The DFT code, and icet 4.0 for the arrangement"}, "notes": ["The gap is that of one small arrangement, whose outermost levels may lie on a few atoms, so it can differ in a larger cell.", "In our tests two codes' mixing energies differed by up to 1.3 meV per atom, which here would be 0.07 eV in the interaction parameter.", "r²SCAN can choose the wrong magnetic order for an end member, or give one to a crystal that really has none.", "Spin–orbit coupling is left out, which may narrow the gap.", "The cell holds only 2 Bi atoms, so it is a rough stand-in for a random alloy.", "The distances are means over each shared site's 8 nearest atoms."], "structure": {"origin_choice": 2, "cell": {"a": 7.225, "c": 6.354}, "sites": [[{"Gd": 0.875, "Bi": 0.125}, "4a", 0, 0.75, 0.125], ["V", "4b", 0, 0.25, 0.375], ["O", "16h", 0, 0.0678, 0.2035]], "relaxed_in": "r²SCAN", "starting_structure": "one between the relaxed GdVO4 and BiVO4, both begun in the structure of GdVO4, which is a measured one from the Crystallography Open Database"}, "values": {"band_gap_eV": 4.24, "mixing_energy_meV_per_atom": 0.6, "interaction_parameter_eV_per_shared_site": 0.031, "formation_energy_eV_per_atom": -3.108, "net_spin_moment_μB_per_atom": 0.0, "mean_sizes_of_spin_moments_in_atomic_spheres_μB": {"Gd": 6.88}, "density_g_per_cm3": 5.58, "volume_Å3_per_atom": 13.82, "volume_above_vegards_law_percent": 0.0, "mean_nearest_neighbour_distances_Å": {"Gd–O": 2.41, "Bi–O": 2.44}}, "ground_state": {"method": "r²SCAN", "program": "dft", "energy_above_hull_meV_per_atom": 1}, "notes_on_the_results": {"notes": ["The cell's spins were started in the antiferromagnetic order that was found for GdVO4. No other start was tried, so a lower state may exist, and a real alloy's spins may be disordered. The mixing energy is taken from each end member's own lowest state, which for BiVO4 has no moments.", "The search for the arrangement kept half of the Bi atoms on the sites of each direction of spin, as a random alloy has them on average.", "The structure is the supercell's average, in GdVO4's symmetry, and the atoms lie up to 0.04 Å from its sites. A learned potential took the relaxation's first steps, and DFT finished it.", "The formation energy is relative to ferromagnetic hcp Gd, rhombohedral Bi, bcc V and O₂ molecules."], "on_the_method": {"known_error": "In our tests on 35 oxides of early transition metals to which it gave over 4 eV, HSE06's gap was always wider than the measured one, mostly an edge of absorption, by 1.0 eV on average."}}, "run_times": {"this_property": ["r²SCAN single point, 10 runs (spin-polarised): from 5 s (12 atoms, 4×4×4 k-mesh) to 24 s (12 atoms, 6×6×6 k-mesh) on 4 vCPUs, summing to 2.2 min.", "r²SCAN single point (96 atoms, 3×3×3 k-mesh, spin-polarised): 4.7 min on 16 vCPUs (Intel Xeon).", "r²SCAN relaxation, 2 runs (12 atoms, spin-polarised, 6 steps): 19 s (4×4×4 k-mesh) and 19 s (32 k-points) on 4 vCPUs (Intel Xeon).", "r²SCAN relaxation (96 atoms, 8 k-points, spin-polarised, 6 steps): 2.0 min on 16 vCPUs (Intel Xeon).", "r²SCAN single point with band energies, 3 runs (spin-polarised): from 14 s (12 atoms, 6×6×6 k-mesh, bands at 60 k-points) to 13 min (96 atoms, 3×3×3 k-mesh, bands at 43 k-points) on 16 vCPUs, summing to 23 min.", "r²SCAN single point with band energies (12 atoms, 6×6×6 k-mesh, bands at 4 k-points, spin-polarised): 25 s on 4 vCPUs (Intel Xeon 6975P-C).", "The learned potential PET-OMat, first guess at the structure, which DFT may not use (12 atoms): 9 s on 4 vCPUs (AMD EPYC).", "r²SCAN single point, 3 runs (12 atoms): from 9 s (6×6×6 k-mesh) to 12 s (4×4×4 k-mesh, spin-polarised) on 4 vCPUs (Intel Xeon), summing to 32 s.", "r²SCAN relaxation, 3 runs (12 atoms): from 7 s (32 k-points, 2 steps) to 17 s (45 k-points, 6 steps) on 4 vCPUs (Intel Xeon), summing to 36 s.", "r²SCAN single point with band energies, 3 runs (12 atoms, 4×4×4 k-mesh): from 8 s (bands at 17 k-points) to 18 s (bands at 32 k-points) on 4 vCPUs (Intel Xeon), summing to 39 s.", "The learned potential PET-OMat, relaxations of the shaken end members, with the choice of their supercell (96 atoms): 41 s on 4 vCPUs (AMD EPYC).", "icet and the learned potential PET-OMat, search for a special quasirandom structure, and its relaxation to start DFT from, 2 runs (96 atoms): 23 to 26 s each on 4 vCPUs (AMD EPYC).", "HSE06 single point with band energies (96 atoms, 8 k-points, bands at 1 k-point, spin-polarised): 27 min on 32 vCPUs (Intel Xeon).", "Together these used 23 vCPU-hours.", "Its runs, timed or not, include those on its pure end members."]}}